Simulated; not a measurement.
{"formula": "CaPtO3", "space_group": "Cmcm", "property": "band gap", "method": {"name": "HSE06, without phonons or spin–orbit coupling, but for the values that name the coupling", "program": "dft", "known_error": "We have no test on such crystals, and in our tests on nine compounds of Pd, Pt or Ir without moments, none an oxide, fluoride or chloride, HSE06 missed the measured gap by 0.3 eV on average, either way."}, "notes": ["If this gap lies between the filled and the empty d levels of Pt, excitations within that shell can absorb light far below it.", "HSE06's band edges were sought on its k-mesh, at points where the ground state's bands lie at or near their edges, and where its own levels pointed to a narrower gap. So a place that symmetry doesn't fix is usually taken from those bands, and is only rough.", "The change that spin–orbit coupling makes to the gap is from HSE06 made self-consistent with it.", "Coordinates of k are in the reciprocal axes of the conventional cell.", "The remaining notes are on the crystal's structure and ground state.", "The measured crystal that matches it was made under high pressure, and may be only metastable at normal pressure."], "values": {"band_gap_eV": 3.09, "gap_type": "indirect", "valence_top_at": "near k = (0, 0.5, 0)", "conduction_bottom_at": "near k = (0.34, 1, 0.3)", "least_direct_gap_eV": 3.21, "least_direct_gap_at": "zone-boundary point k = (0, 1, 0)", "band_gap_with_spin_orbit_eV": 3.14, "least_direct_gap_with_spin_orbit_eV": 3.22}, "structure": {"cell": {"a": 3.142, "b": 9.89, "c": 7.35}, "sites": [["Ca", "4c", 0, 0.2496, 0.25], ["Pt", "4a", 0, 0, 0], ["O", "4c", 0, 0.9169, 0.25], ["O", "8f", 0, 0.372, 0.5472]], "relaxed_in": "r²SCAN", "starting_structure": "a measured one from the Crystallography Open Database"}, "ground_state": {"method": "r²SCAN", "program": "dft", "energy_above_hull_meV_per_atom": 0, "band_gap_eV": 1.66, "band_gap_with_spin_orbit_eV": 1.71, "magnetic_order": "none"}, "run_times": {"this_property": ["HSE06 single point with band energies, 2 runs (10 atoms): 25 s (96 k-points, bands at 4 k-points) and 29 s (48 k-points, bands at 3 k-points) on 16 vCPUs (AMD EPYC).", "HSE06+SOC single point with band energies (10 atoms, 48 k-points, bands at 3 k-points): 3.8 min on 16 vCPUs (Intel Xeon).", "Together these used 75 vCPU-minutes."]}}